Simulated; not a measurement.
{"material": "amorphous SiO₂/largely crystalline HfO₂ with an oxide layer of 50% Eu and 50% La", "family": "dipole layers between amorphous silica and largely crystalline hafnia", "design": {"dopant": "La", "codopant": "Eu", "share": 50}, "added_cations_1e14_per_cm2": {"Eu": 3.63, "La": 3.63}, "method": "Learned potentials made this structure. NEP89 quenched the two films, and PET-MAD relaxed them, and then, with every mass set to 25 u, melted the middle of the stack at 5000 K, held it at 3200 K for 4.5 ps, cooled it to 1400 K in 9 ps and then to 100 K, and relaxed it. r²SCAN in VASP at 420 eV (PAW, Γ point, dipole correction) then relaxed it for up to 12 steps, towards 0.12 eV/Å. Atoms tagged 0 stayed where the potentials put them, and those tagged 2 moved as one body. A threshold shift is the vacuum step of a blank, which is the same stack with a layer of HfO₂, less this stack's. The learned potential is poor for open 4f shells, so it melted Y in place of Eu, and only the DFT relaxation tells the two apart. There Eu is trivalent, with its 4f electrons held in the core, so their levels are left out of the gap. Our DFT code has no PAW file of Eu, Gd or Yb with 4f in the core, so VASP calculated these cells. The undoped ones are our DFT code's.", "check_against_measurements": "This method missed its check: for six elements, differences between mean shifts were 0.32 V off, where 0.25 was allowed and predicting no change gives 0.44. That supports a large change's direction, and not its size. The other quantities are unchecked. No measured shift was compared for Eu.", "limits": "There is no silicon channel, gate metal or fixed charge, and the layer was put at the interface by hand. The potentials have no explicit long-range electrostatics. PET-MAD's energies favour large dipoles more than r²SCAN's do, so it probably exaggerates differences between layers. The slab's free faces can set its gap. The melt's height is fixed by an assumed volume for each oxide, which the added thickness mostly repeats.", "note": "This is one small glass. Its step scatters from glass to glass by 0.6 to 1.2 V, depending on the layer, so only the mean of many is a prediction. A state's shares are of its weight inside VASP's PAW spheres, and another division would give other shares.", "zero_of_the_shifts": "The blank only adds HfO₂ to HfO₂, which should shift nothing, yet its vacuum step lies 0.26 ± 0.05 V from that of the stack with no layer, for an unknown cause. So the zero of these shifts is unsure by about that much, and those from the blank were mostly more negative than the measured ones.", "threshold_shift_of_all_cells_V": {"mean": -0.536, "standard_error": 0.068, "cells": 127, "mean_from_the_stack_with_no_layer": -0.275}, "r2SCAN": {"vacuum_step_hafnia_less_silica_eV": -1.55, "slab_gap_eV": 4.385, "highest_filled_state_shares": {"Si": 0.0, "O": 0.95, "Hf": 0.05, "Eu": 0.0, "La": 0.0}, "lowest_empty_state_shares": {"Si": 0.0, "O": 0.08, "Hf": 0.44, "Eu": 0.0, "La": 0.48}, "threshold_shift_V": -0.472, "largest_force_left_eV_per_angstrom": 0.403, "dopants": {"Eu": {"effective_coordination_number": 4.97, "oxygen_bond_angstrom": 2.315, "share_of_its_oxygens_on_Si": 0.56, "share_of_its_oxygens_on_Hf": 0.5}, "La": {"effective_coordination_number": 5.78, "oxygen_bond_angstrom": 2.472, "share_of_its_oxygens_on_Si": 0.22, "share_of_its_oxygens_on_Hf": 0.78}}, "Si_O_Si_bridges": 42, "oxygens_on_one_Si": 12, "O_O_bonds": 0}, "structure_from_the_learned_potentials": {"cell_angstrom": [10.5, 10.5, 30.0], "elements": "Si O Si O Si O Si Si O O O Si O Si O O O Si O O O O Si O Si O O O O Si O O O O O O Si Si Si Si Si O O O O O Si O O O O O O O O O Si O O O Si Si O O O Si O Si O O Si Si O O Hf Hf O O Hf O Hf O O O O Hf Hf O Hf O Hf O O Hf O O O O O Hf O Hf O O O O Hf O O O O Hf O O Hf O O Hf Hf O O Hf O Hf Hf O Hf O O O Hf O O O Hf O O O O O O Hf Hf O O Eu O O O O O O Eu Eu O Eu La O O La O La O La", "tags": "01010000111111011111110110011001001011101000011110000010000101001101001012122112212112211222111221112121111122121111221112221212122122122212122211111111111111111111", "positions_angstrom": [[3.743, 9.258, 7.526], [4.869, 4.099, 11.002], [0.996, 9.025, 6.685], [3.71, 1.696, 11.046], [5.669, 6.847, 7.692], [3.729, 0.395, 7.74], [1.188, 6.043, 6.365], [9.689, 3.949, 6.134], [10.06, 8.064, 12.538], [2.73, 8.184, 16.261], [8.269, 1.627, 13.626], [8.743, 0.915, 9.59], [1.407, 7.76, 10.588], [1.333, 3.822, 10.977], [6.398, 7.084, 9.117], [6.326, 5.08, 17.298], [4.561, 2.991, 18.945], [6.145, 4.537, 11.857], [0.112, 4.474, 10.159], [9.171, 9.938, 10.252], [6.898, 3.215, 12.347], [2.582, 3.798, 9.92], [3.985, 4.706, 6.487], [8.229, 9.732, 12.664], [1.543, 0.83, 14.088], [5.349, 4.508, 5.561], [6.988, 3.467, 7.394], [8.688, 1.873, 10.899], [0.021, 0.421, 13.722], [10.188, 5.199, 8.8], [9.614, 4.097, 7.761], [2.404, 0.299, 12.819], [8.946, 6.193, 9.084], [3.477, 3.138, 6.725], [1.644, 4.77, 12.272], [4.702, 2.614, 8.807], [4.957, 6.606, 13.998], [9.041, 8.877, 11.522], [3.992, 3.046, 10.171], [4.295, 1.884, 7.422], [8.419, 2.626, 12.321], [2.595, 9.152, 6.377], [4.532, 5.652, 7.737], [8.241, 4.316, 5.428], [0.747, 9.041, 8.295], [1.188, 2.233, 11.395], [1.75, 9.39, 16.585], [7.995, 7.767, 11.013], [0.155, 8.988, 16.525], [8.18, 1.117, 6.39], [0.695, 7.567, 6.018], [9.844, 1.242, 8.4], [0.072, 10.287, 6.196], [0.232, 5.026, 5.548], [1.829, 10.382, 10.295], [2.716, 5.594, 5.962], [6.854, 4.629, 6.243], [5.634, 1.477, 6.61], [7.288, 1.22, 8.801], [5.555, 5.222, 13.235], [9.772, 1.103, 6.748], [8.912, 0.174, 13.787], [5.046, 8.304, 7.19], [3.22, 8.6, 8.919], [7.167, 5.395, 10.977], [7.656, 6.584, 9.989], [6.85, 6.189, 6.753], [1.758, 8.908, 9.568], [0.929, 5.877, 7.976], [10.278, 2.436, 5.95], [2.268, 0.998, 11.344], [7.044, 1.832, 7.305], [4.268, 5.949, 15.379], [3.056, 3.119, 22.559], [9.237, 0.43, 16.821], [1.807, 6.611, 24.145], [5.91, 4.866, 24.569], [3.666, 6.362, 18.089], [5.295, 10.02, 20.318], [0.66, 4.862, 24.572], [1.807, 3.114, 24.145], [4.326, 1.211, 20.972], [8.305, 3.113, 22.559], [7.785, 8.547, 18.877], [6.258, 7.366, 14.628], [9.719, 8.362, 23.041], [7.057, 3.114, 24.146], [5.829, 6.679, 19.42], [8.685, 3.232, 20.311], [0.662, 8.362, 24.566], [4.469, 8.366, 23.041], [5.584, 10.115, 22.756], [2.175, 4.594, 19.746], [5.855, 1.545, 17.983], [4.411, 4.847, 20.861], [0.662, 1.364, 24.568], [8.304, 6.617, 22.559], [9.967, 3.72, 18.758], [2.004, 10.125, 18.005], [5.862, 4.597, 19.257], [3.103, 4.867, 24.517], [7.621, 6.999, 20.478], [0.333, 6.61, 22.756], [10.33, 1.967, 16.45], [1.32, 6.215, 14.603], [3.93, 8.485, 20.711], [9.438, 7.939, 17.926], [9.531, 8.399, 20.922], [0.335, 3.114, 22.755], [3.053, 10.113, 22.557], [9.42, 1.36, 20.871], [9.72, 4.862, 23.042], [8.99, 6.311, 19.064], [1.529, 7.244, 19.908], [0.422, 5.48, 19.481], [7.477, 1.21, 16.924], [8.354, 1.367, 24.517], [1.806, 10.112, 24.142], [2.242, 6.199, 16.387], [1.899, 1.695, 19.751], [1.893, 2.391, 14.333], [9.72, 1.364, 23.041], [5.911, 1.364, 24.571], [7.055, 6.615, 24.144], [8.408, 10.04, 20.349], [3.104, 8.364, 24.516], [3.426, 6.568, 20.064], [3.104, 1.366, 24.51], [9.692, 10.12, 18.642], [8.351, 4.865, 24.514], [4.469, 4.865, 23.042], [9.862, 4.764, 21.024], [8.355, 8.364, 24.517], [8.304, 10.116, 22.56], [3.216, 2.967, 20.466], [5.583, 3.114, 22.757], [3.054, 6.614, 22.559], [5.912, 8.367, 24.568], [0.484, 6.248, 17.499], [0.331, 10.113, 22.755], [8.202, 7.271, 16.58], [4.472, 1.364, 23.04], [7.058, 10.114, 24.146], [5.583, 6.616, 22.754], [4.56, 2.079, 16.455], [0.43, 4.208, 14.139], [9.574, 3.656, 12.621], [2.343, 4.156, 16.27], [9.109, 5.321, 14.894], [1.983, 0.115, 15.493], [8.612, 9.875, 15.158], [7.256, 3.116, 18.805], [5.652, 7.062, 17.064], [8.509, 7.404, 14.434], [4.932, 10.313, 18.405], [1.759, 7.055, 12.547], [1.646, 9.831, 20.301], [7.292, 4.872, 20.616], [6.735, 8.746, 21.042], [8.623, 4.588, 16.97], [6.861, 0.746, 19.854], [4.095, 3.496, 14.893], [3.86, 7.294, 13.087], [1.988, 2.07, 17.404]]}, "structure_after_r2SCAN": {"cell_angstrom": [10.5, 10.5, 30.0], "elements": "Si O Si O Si O Si Si O O O Si O Si O O O Si O O O O Si O Si O O O O Si O O O O O O Si Si Si Si Si O O O O O Si O O O O O O O O O Si O O O Si Si O O O Si O Si O O Si Si O O Hf Hf O O Hf O Hf O O O O Hf Hf O Hf O Hf O O Hf O O O O O Hf O Hf O O O O Hf O O O O Hf O O Hf O O Hf Hf O O Hf O Hf Hf O Hf O O O Hf O O O Hf O O O O O O Hf Hf O O Eu O O O O O O Eu Eu O Eu La O O La O La O La", "tags": "01010000111111011111110110011001001011101000011110000010000101001101001012122112212112211222111221112121111122121111221112221212122122122212122211111111111111111111", "positions_angstrom": [[3.743, 9.258, 7.526], [4.918, 4.143, 10.954], [0.996, 9.025, 6.685], [3.706, 1.75, 11.071], [5.669, 6.847, 7.692], [3.729, 0.395, 7.74], [1.188, 6.043, 6.365], [9.689, 3.949, 6.134], [10.02, 8.158, 12.514], [2.69, 8.284, 16.353], [8.234, 1.732, 13.532], [8.738, 1.026, 9.601], [1.315, 7.786, 10.537], [1.327, 3.832, 11.042], [6.398, 7.084, 9.117], [5.869, 5.581, 17.124], [3.986, 3.425, 18.693], [6.128, 4.676, 11.841], [0.152, 4.547, 10.188], [9.177, 10.134, 10.39], [6.912, 3.402, 12.378], [2.586, 3.834, 9.972], [3.985, 4.706, 6.487], [8.164, 9.738, 12.813], [1.484, 0.833, 14.029], [5.349, 4.508, 5.561], [6.988, 3.467, 7.394], [8.63, 2.087, 10.813], [-0.037, 0.429, 13.666], [10.188, 5.199, 8.8], [9.614, 4.097, 7.761], [2.359, 0.296, 12.778], [8.946, 6.193, 9.084], [3.477, 3.138, 6.725], [1.702, 4.704, 12.381], [4.702, 2.614, 8.807], [4.766, 6.813, 13.841], [9.002, 9.005, 11.566], [4.001, 3.084, 10.169], [4.295, 1.884, 7.422], [8.405, 2.77, 12.271], [2.595, 9.152, 6.377], [4.532, 5.652, 7.737], [8.241, 4.316, 5.428], [0.747, 9.041, 8.295], [1.155, 2.222, 11.355], [1.636, 9.477, 16.604], [7.995, 7.93, 10.923], [0.107, 8.972, 16.526], [8.18, 1.117, 6.39], [0.695, 7.567, 6.018], [9.844, 1.242, 8.4], [0.072, 10.287, 6.196], [0.232, 5.026, 5.548], [1.864, 10.412, 10.24], [2.716, 5.594, 5.962], [6.854, 4.629, 6.243], [5.634, 1.477, 6.61], [7.288, 1.22, 8.801], [5.447, 5.414, 13.143], [9.772, 1.103, 6.748], [8.856, 0.301, 13.836], [5.046, 8.304, 7.19], [3.22, 8.6, 8.919], [7.192, 5.553, 11.039], [7.685, 6.674, 9.981], [6.85, 6.189, 6.753], [1.758, 8.925, 9.559], [0.929, 5.877, 7.976], [10.278, 2.436, 5.95], [2.265, 1.015, 11.312], [7.044, 1.832, 7.305], [3.951, 6.174, 15.151], [2.523, 3.581, 22.381], [8.987, 1.096, 16.794], [1.275, 7.073, 23.968], [5.378, 5.328, 24.391], [3.318, 6.4, 18.137], [4.81, 10.48, 20.14], [0.128, 5.324, 24.394], [1.275, 3.576, 23.968], [3.837, 1.676, 20.805], [7.773, 3.575, 22.382], [7.419, 9.142, 18.577], [5.992, 7.651, 14.509], [9.186, 8.823, 22.863], [6.525, 3.576, 23.968], [5.444, 7.256, 19.178], [8.042, 3.699, 20.22], [0.13, 8.824, 24.388], [3.937, 8.828, 22.863], [5.052, 10.577, 22.578], [1.607, 5.099, 19.988], [5.543, 2.062, 17.867], [3.942, 5.302, 20.715], [0.13, 1.826, 24.39], [7.772, 7.079, 22.381], [9.322, 4.077, 18.7], [1.82, 10.329, 17.962], [5.232, 5.172, 19.018], [2.571, 5.329, 24.34], [7.16, 7.46, 20.272], [-0.199, 7.072, 22.578], [10.217, 2.456, 16.209], [0.986, 6.377, 14.613], [3.457, 8.914, 20.558], [9.064, 8.404, 17.773], [9.075, 8.922, 20.759], [-0.197, 3.576, 22.577], [2.521, 10.575, 22.38], [8.907, 1.824, 20.726], [9.188, 5.324, 22.864], [8.625, 6.846, 18.947], [0.986, 7.671, 19.594], [-0.11, 5.78, 19.323], [7.289, 1.958, 16.886], [7.822, 1.829, 24.339], [1.274, 10.574, 23.965], [1.944, 6.303, 16.35], [1.478, 2.14, 19.45], [1.834, 2.385, 14.305], [9.188, 1.826, 22.864], [5.379, 1.826, 24.393], [6.523, 7.077, 23.966], [7.948, 10.523, 20.165], [2.572, 8.826, 24.338], [2.798, 6.982, 20.023], [2.571, 1.828, 24.333], [9.432, 10.62, 18.509], [7.819, 5.327, 24.336], [3.937, 5.327, 22.864], [9.247, 5.21, 20.875], [7.822, 8.826, 24.34], [7.771, 10.577, 22.382], [2.719, 3.402, 20.278], [5.051, 3.576, 22.579], [2.522, 7.076, 22.381], [5.38, 8.829, 24.39], [0.194, 6.144, 17.342], [-0.201, 10.575, 22.578], [8.018, 7.532, 16.404], [3.939, 1.826, 22.862], [6.525, 10.576, 23.969], [5.051, 7.078, 22.576], [4.43, 2.466, 16.216], [0.19, 4.216, 14.364], [9.606, 3.738, 12.583], [2.152, 4.336, 16.051], [8.737, 5.365, 14.769], [1.913, 0.117, 15.436], [8.52, 10.305, 15.335], [6.605, 3.625, 18.744], [5.125, 7.608, 16.9], [8.316, 7.433, 14.245], [4.55, 10.827, 18.22], [1.604, 7.067, 12.524], [1.064, 10.311, 20.128], [6.736, 5.426, 20.381], [6.298, 9.25, 20.78], [8.105, 4.981, 16.884], [6.39, 1.241, 19.728], [3.838, 3.768, 14.529], [3.737, 7.472, 12.837], [2.076, 2.171, 17.138]]}, "run_times": ["melt and quench of 2 cells with the learned potential PET-MAD, 64 runs (164 atoms): 2,066 to 4,894 s each on 4 vCPUs (AMD EPYC, Intel Xeon).", "r²SCAN relaxation in VASP, 127 runs (164 atoms): 2,316 to 6,812 s each on 16 vCPUs (AMD EPYC, Intel Xeon).", "HSE06 single point in VASP, 4 runs (164 atoms): 1,960 to 2,099 s each on 16 vCPUs (AMD EPYC)."]}